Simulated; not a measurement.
{"material": "Hf0.5Zr0.5O2 with Gd on 6.25% of the cation sites, Sc on 6.25% of the cation sites and compensating vacancies on 3.12% of the O sites, stress-free", "wanted": "its permittivity, stiffness and piezoelectric constants", "series": ["Hf0.5Zr0.5O2 with 2 X on cation sites, 2 Sc on cation sites and 2 anion vacancies, in a cell of 32 formula units, stress-free: the element X changes", "Hf0.5Zr0.5O2 with n Gd on cation sites, n Sc on cation sites and n anion vacancies, in a cell of 32 formula units, stress-free: the number n changes", "Fluorite oxides with 2 Gd on cation sites, 2 Sc on cation sites and 2 anion vacancies, in a cell of 32 formula units, stress-free: the host changes"], "method": "Plane-wave PAW DFT in our DFT code, at 0 K, in a neutral periodic cell of 32 formula units, Hf14Zr14Gd2Sc2O62, with a smooth cutoff centred at 570 eV (510 in HSE06). Structures were searched with the learned potential PET-MAD, and relaxed on the forces of r²SCAN+rVV10. The cations are in one fixed quasi-random arrangement. Vacancies and guest anions are on the lowest sites that a search of each stress-free phase found. The search for the tetragonal phase leans against forms in which Hf and Zr lose their eighth bond, so such a form can lie lower. The cell's edges are relaxed and its angles held, but for the monoclinic one. The 4f shell of Gd is held in the core. Values in r²SCAN, PBEsol, LDA and HSE06 are each relaxed again in that functional, on its own lattice. Gaps are between the last filled and the first empty level on four k-points that include Γ, after a search for lower electronic states. Optical permittivities and Born charges are by perturbation theory, on k-points that our DFT code refines. The ions' harmonic response, the stiffness and the Berry phases are by finite differences on the k-point (¼, ¼, ¼), and in HSE06 on those four points.", "definitions": "Permittivities are relative and at fixed strain, stiffnesses are at fixed field, and piezoelectric constants are the proper ones. All are those of one domain, with no part from moving walls, hopping defects or a change of phase. Axes 1, 2 and 3 are x, y and z, which lie along or near each cell's a, b and c. In the polar phase a is the long axis, and c points along the polarisation as counted from the fluorite structure. The tetragonal phase has a cell like the fluorite's, and its fourfold axis is that of its largest shift, which is usually a. d33f is along c, with the plane across it clamped. A mean is a third of the trace. The effective polar frequency is that at which one vibration with all the Born charges' strength would give the ions' part of the permittivity. The shifts are means along axis 3, for a field or a strain along it, and linearity is tested only there. Coordinations are Hoppe's effective ones.", "known_errors": ["Mean errors of r²SCAN+rVV10 against measurements at room temperature, with marks that were set beforehand: monoclinic and polar fluorites' static permittivity, 17% on 4 values (mark 25%); bulk yttria-stabilised zirconia's static permittivity, 21% on 4 values (mark 20%) and 44% on 1 change with doping, which misses; doped tetragonal and cubic films' static permittivity, 41% on 6 values (mark 25%), which misses; yttria-stabilised zirconia's optical permittivity, 9% on 1 value (mark 10%).", "For HfO2 and its alloys alone, the sizes were off by these amounts: static permittivity −31 to +145% (8 values).", "For ZrO2 and its alloys alone, the sizes were off by these amounts: static permittivity −11 to +27% (6 values); optical permittivity +9% (1 value).", "Laboratories differ by up to about half on these permittivities. Stiffnesses, piezoelectric constants, strained films and uncompensated vacancies weren't checked against measurements.", "Against denser k-meshes, in one or two doped cells, the semilocal permittivities, stiffnesses and e33 moved by 0.2% at most, and the shears' e by under 2%, but the one k-point splits tetragonal HfO2's two equal principal values by up to 6%.", "In 16 polar cells VASP, along our DFT code's patterns of shifts, differed on average by 2.9% in the ions' part of ε33, 3.7% in e33 and 0.6% in C33.", "In 3 doped hafnias, the standard deviation between two or three quasi-random arrangements was 0 to 2% in the monoclinic phase's mean static permittivity, 1 to 5% in the polar one's, 18 to 39% in the tetragonal one's and 7 to 43% in e33.", "In 5 doped zirconias, the standard deviation between two or three quasi-random arrangements was 0 to 1% in the monoclinic phase's mean static permittivity, 1 to 10% in the polar one's, 2 to 7% in the tetragonal one's and 3 to 32% in e33."], "doubts": ["Some of these results are doubtful; see the notes after them."], "phases": {"polar orthorhombic (Pca2₁)": {"mean_static_permittivity": {"r²SCAN+rVV10": 26.4, "r²SCAN": 26.9, "PBEsol": 28.3, "LDA": 27.6, "HSE06": 25.7}, "static_permittivity_11_22_33": {"r²SCAN+rVV10": [21.0, 26.6, 31.6], "r²SCAN": [21.3, 27.4, 32.1], "PBEsol": [22.4, 28.6, 33.7], "LDA": [21.4, 27.4, 34.1], "HSE06": [20.6, 26.0, 30.6]}, "mean_optical_permittivity": {"r²SCAN+rVV10": 4.79, "r²SCAN": 4.77, "PBEsol": 5.21, "LDA": 5.22, "HSE06": 4.45}, "e33_C_per_m2": {"r²SCAN+rVV10": 0.03, "r²SCAN": -0.03, "PBEsol": 0.05, "LDA": 0.63, "HSE06": -0.1}, "e31_C_per_m2": {"r²SCAN+rVV10": 0.78, "r²SCAN": 0.38, "PBEsol": 0.91, "LDA": 1.89, "HSE06": 0.21}, "e32_C_per_m2": {"r²SCAN+rVV10": -0.48, "r²SCAN": -0.53, "PBEsol": -0.38, "LDA": -0.02, "HSE06": -0.52}, "e15_C_per_m2": {"r²SCAN+rVV10": 0.33, "r²SCAN": 0.24, "PBEsol": 0.34, "LDA": 0.4, "HSE06": 0.21}, "e24_C_per_m2": {"r²SCAN+rVV10": 0.97, "r²SCAN": 0.92, "PBEsol": 0.99, "LDA": 1.13, "HSE06": 0.82}, "d33_pm_per_V": {"r²SCAN+rVV10": 0.2, "r²SCAN": 0.2, "PBEsol": 0.0, "LDA": 1.5, "HSE06": 0.1}, "d31_pm_per_V": {"r²SCAN+rVV10": 4.1, "r²SCAN": 2.3, "PBEsol": 4.9, "LDA": 8.5, "HSE06": 1.5}, "d32_pm_per_V": {"r²SCAN+rVV10": -2.4, "r²SCAN": -2.0, "PBEsol": -2.4, "LDA": -2.9, "HSE06": -1.7}, "d15_pm_per_V": {"r²SCAN+rVV10": 6.1, "r²SCAN": 4.5, "PBEsol": 6.9, "LDA": 8.7, "HSE06": 3.8}, "d24_pm_per_V": {"r²SCAN+rVV10": 14.4, "r²SCAN": 13.7, "PBEsol": 15.6, "LDA": 19.8, "HSE06": 11.6}, "d33f_pm_per_V": {"r²SCAN+rVV10": 0.39, "r²SCAN": 0.11, "PBEsol": 0.45, "LDA": 2.29, "HSE06": -0.13}, "C11_C22_C33_GPa": {"r²SCAN+rVV10": [323, 416, 409], "r²SCAN": [309, 406, 401], "PBEsol": [307, 397, 392], "LDA": [319, 429, 415], "HSE06": [304, 410, 405]}, "C23_C13_C12_GPa": {"r²SCAN+rVV10": [137, 104, 130], "r²SCAN": [132, 98, 121], "PBEsol": [133, 101, 124], "LDA": [142, 101, 131], "HSE06": [131, 92, 117]}, "C44_C55_C66_GPa": {"r²SCAN+rVV10": [67, 56, 89], "r²SCAN": [67, 53, 86], "PBEsol": [63, 51, 84], "LDA": [63, 58, 87], "HSE06": [70, 52, 88]}, "Hill_bulk_and_shear_moduli_GPa": {"r²SCAN+rVV10": [206, 88], "r²SCAN": [198, 86], "PBEsol": [197, 83], "LDA": [205, 87], "HSE06": [195, 88]}, "gap_eV": {"r²SCAN+rVV10": 4.31, "r²SCAN": 4.33, "PBEsol": 3.84, "LDA": 3.86, "HSE06": 5.47}, "lattice_constants_A": {"r²SCAN+rVV10": [5.216, 5.075, 5.11], "r²SCAN": [5.236, 5.085, 5.123], "PBEsol": [5.207, 5.068, 5.103], "LDA": [5.147, 5.033, 5.061], "HSE06": [5.23, 5.078, 5.116]}, "what_explains_them_in_r²SCAN+rVV10": {"volume_per_cation_site_A3": 33.82, "density_g_per_cm3": 7.936, "by_element": {"Gd": {"coordination": 7.5, "bond_A": 2.353, "bader_charge_e": 2.22, "mean_born_charge_e": 4.01, "shift_against_O_pm_per_MV_per_cm": 1.29, "shift_against_O_pm_per_percent_of_strain": -0.34}, "Hf": {"coordination": 6.6, "bond_A": 2.128, "bader_charge_e": 2.72, "mean_born_charge_e": 5.18, "shift_against_O_pm_per_MV_per_cm": 1.09, "shift_against_O_pm_per_percent_of_strain": -0.23}, "Zr": {"coordination": 6.5, "bond_A": 2.138, "bader_charge_e": 2.68, "mean_born_charge_e": 5.29, "shift_against_O_pm_per_MV_per_cm": 1.25, "shift_against_O_pm_per_percent_of_strain": 0.04}, "Sc": {"coordination": 6.3, "bond_A": 2.149, "bader_charge_e": 2.13, "mean_born_charge_e": 3.96, "shift_against_O_pm_per_MV_per_cm": 1.24, "shift_against_O_pm_per_percent_of_strain": -0.8}, "O": {"coordination": 3.4, "bond_A": 2.143, "bader_charge_e": -1.36, "mean_born_charge_e": -2.62}}, "largest_shear_stress_that_the_held_shape_leaves_GPa": 2.4, "anions'_mean_polar_shift_A": 0.186, "vacancies'_and_guest_anions'_sites": [{"what": "anion vacancy", "bonded_sites": ["Hf", "Sc", "Zr"], "nearest_dopant_A": 2.0, "nearest_vacancy_A": 8.9}, {"what": "anion vacancy", "bonded_sites": ["Hf", "Zr", "Zr"], "nearest_dopant_A": 3.7, "nearest_vacancy_A": 8.9}], "effective_polar_frequency_per_cm": 275, "ions'_part_of_the_permittivity_33": {"linear": 26.8, "between fields of ±1 MV/cm": 26.9}, "with_the_ions_clamped": {"e33_C_per_m2": 0.44, "C33_GPa": 442}, "ions'_part_of_e33_C_per_m2": {"linear": -0.41, "between strains of ±0.5%": -0.41}}}, "tetragonal (P4₂/nmc)": {"mean_static_permittivity": {"r²SCAN+rVV10": 34.3, "r²SCAN": 36.6, "PBEsol": 36.1, "LDA": 32.9, "HSE06": 34.8}, "static_permittivity's_principal_values": {"r²SCAN+rVV10": [21.5, 36.6, 44.7], "r²SCAN": [21.9, 36.0, 51.8], "PBEsol": [23.0, 37.5, 47.7], "LDA": [22.7, 36.7, 39.3], "HSE06": [21.7, 33.2, 49.5]}, "mean_optical_permittivity": {"r²SCAN+rVV10": 4.84, "r²SCAN": 4.81, "PBEsol": 5.27, "LDA": 5.29, "HSE06": 4.5}, "Hill_bulk_and_shear_moduli_GPa": {"r²SCAN+rVV10": [199, 78]}, "gap_eV": {"r²SCAN+rVV10": 4.51, "r²SCAN": 4.52, "PBEsol": 4.01, "LDA": 3.99, "HSE06": 5.7}, "lattice_constants_A": {"r²SCAN+rVV10": [5.091, 5.152, 5.091], "r²SCAN": [5.104, 5.172, 5.104], "PBEsol": [5.083, 5.139, 5.083], "LDA": [5.041, 5.083, 5.04], "HSE06": [5.096, 5.161, 5.096]}, "share_of_Hf_and_Zr_with_eight_bonds_of_those_that_vacancies_allow": {"r²SCAN+rVV10": 0.76, "r²SCAN": 0.71, "PBEsol": 0.76, "LDA": 0.81, "HSE06": 0.71}, "what_explains_them_in_r²SCAN+rVV10": {"volume_per_cation_site_A3": 33.39, "density_g_per_cm3": 8.039, "by_element": {"Gd": {"coordination": 7.9, "bond_A": 2.343, "bader_charge_e": 2.22, "mean_born_charge_e": 4.02, "shift_against_O_pm_per_MV_per_cm": 1.27}, "Hf": {"coordination": 6.7, "bond_A": 2.135, "bader_charge_e": 2.73, "mean_born_charge_e": 5.22, "shift_against_O_pm_per_MV_per_cm": 1.52}, "Zr": {"coordination": 6.7, "bond_A": 2.159, "bader_charge_e": 2.69, "mean_born_charge_e": 5.35, "shift_against_O_pm_per_MV_per_cm": 1.44}, "Sc": {"coordination": 6.4, "bond_A": 2.143, "bader_charge_e": 2.13, "mean_born_charge_e": 3.95, "shift_against_O_pm_per_MV_per_cm": 1.55}, "O": {"coordination": 3.5, "bond_A": 2.156, "bader_charge_e": -1.36, "mean_born_charge_e": -2.64}}, "largest_shear_stress_that_the_held_shape_leaves_GPa": 1.3, "anions'_mean_tetragonal_shift_along_a_b_c_A": [0.05, 0.2, 0.05], "vacancies'_and_guest_anions'_sites": [{"what": "anion vacancy", "bonded_sites": ["Hf", "Hf", "Hf", "Sc"], "nearest_dopant_A": 2.4, "nearest_vacancy_A": 6.3}, {"what": "anion vacancy", "bonded_sites": ["Hf", "Hf", "Hf", "Hf"], "nearest_dopant_A": 4.3, "nearest_vacancy_A": 6.3}], "effective_polar_frequency_per_cm": 237, "ions'_part_of_the_permittivity_33": {"linear": 36.4, "between fields of ±1 MV/cm": 36.4}}}, "monoclinic (P2₁/c)": {"mean_static_permittivity": {"r²SCAN+rVV10": 18.0, "r²SCAN": 18.5, "PBEsol": 18.9, "LDA": 17.9, "HSE06": 17.9}, "static_permittivity's_principal_values": {"r²SCAN+rVV10": [15.3, 18.5, 20.2], "r²SCAN": [15.7, 19.0, 20.7], "PBEsol": [16.1, 19.4, 21.3], "LDA": [15.2, 18.3, 20.1], "HSE06": [15.3, 18.3, 20.0]}, "mean_optical_permittivity": {"r²SCAN+rVV10": 4.6, "r²SCAN": 4.57, "PBEsol": 4.98, "LDA": 5.0, "HSE06": 4.27}, "Hill_bulk_and_shear_moduli_GPa": {"r²SCAN+rVV10": [200, 88]}, "gap_eV": {"r²SCAN+rVV10": 4.06, "r²SCAN": 4.13, "PBEsol": 3.66, "LDA": 3.6, "HSE06": 5.3}, "lattice_constants_A": {"r²SCAN+rVV10": [5.324, 5.169, 5.194], "r²SCAN": [5.344, 5.185, 5.201], "PBEsol": [5.318, 5.164, 5.188], "LDA": [5.268, 5.121, 5.151], "HSE06": [5.34, 5.187, 5.188]}, "what_explains_them_in_r²SCAN+rVV10": {"angles_deg": [90.0, 90.0, 99.4], "volume_per_cation_site_A3": 35.25, "density_g_per_cm3": 7.613, "by_element": {"Gd": {"coordination": 6.8, "bond_A": 2.288, "bader_charge_e": 2.2, "mean_born_charge_e": 3.94, "shift_against_O_pm_per_MV_per_cm": 0.49}, "Hf": {"coordination": 6.5, "bond_A": 2.117, "bader_charge_e": 2.71, "mean_born_charge_e": 5.11, "shift_against_O_pm_per_MV_per_cm": 0.55}, "Zr": {"coordination": 6.5, "bond_A": 2.136, "bader_charge_e": 2.67, "mean_born_charge_e": 5.18, "shift_against_O_pm_per_MV_per_cm": 0.54}, "Sc": {"coordination": 5.9, "bond_A": 2.134, "bader_charge_e": 2.12, "mean_born_charge_e": 3.93, "shift_against_O_pm_per_MV_per_cm": 0.67}, "O": {"coordination": 3.4, "bond_A": 2.134, "bader_charge_e": -1.36, "mean_born_charge_e": -2.58}}, "largest_shear_stress_that_the_held_shape_leaves_GPa": 0.7, "vacancies'_and_guest_anions'_sites": [{"what": "anion vacancy", "bonded_sites": ["Hf", "Sc", "Zr"], "nearest_dopant_A": 2.0, "nearest_vacancy_A": 5.6}, {"what": "anion vacancy", "bonded_sites": ["Hf", "Hf", "Zr"], "nearest_dopant_A": 3.6, "nearest_vacancy_A": 5.6}], "effective_polar_frequency_per_cm": 342, "ions'_part_of_the_permittivity_33": {"linear": 13.9, "between fields of ±1 MV/cm": 13.9}}}}, "changes": {"from": "Hf0.5Zr0.5O2, stress-free", "the polar phase's mean static permittivity": {"r²SCAN+rVV10": 3.5, "r²SCAN": 3.3, "PBEsol": 4.1, "LDA": 4.9, "HSE06": 3.0, "methods_agree_on_the_sign": "yes"}, "the polar phase's e33, in C/m²": {"r²SCAN+rVV10": 1.55, "r²SCAN": 1.34, "PBEsol": 1.49, "LDA": 2.24, "HSE06": 1.25, "methods_agree_on_the_sign": "yes"}, "the polar phase's d33 with its plane clamped, in pm/V": {"r²SCAN+rVV10": 4.27, "r²SCAN": 3.59, "PBEsol": 4.27, "LDA": 6.45, "HSE06": 3.19, "methods_agree_on_the_sign": "yes"}, "the tetragonal phase's mean static permittivity": {"r²SCAN+rVV10": -25.9, "r²SCAN": -40.7, "PBEsol": -27.3, "LDA": -13.3, "HSE06": -28.1, "methods_agree_on_the_sign": "yes"}, "the monoclinic phase's mean static permittivity": {"r²SCAN+rVV10": -0.5, "r²SCAN": -0.3, "PBEsol": -0.5, "LDA": -0.6, "HSE06": -0.2, "methods_agree_on_the_sign": "too close to tell"}}, "r²SCAN+rVV10_structure_of_the_polar_phase": {"cell_A": [[10.432, 0.0, 0.0], [0.0, 10.15, 0.0], [0.0, 0.0, 10.221]], "fractional_positions": {"Gd": "0.0000 0.0027 0.9991; 0.5019 0.5019 0.4986", "Hf": "0.9846 0.9901 0.5089; 0.0173 0.7559 0.2524; 0.9902 0.4908 0.4935; 0.0112 0.2585 0.7502; 0.7353 0.7563 0.5107; 0.7334 0.2490 0.4974; 0.4911 0.7590 0.7379; 0.5125 0.7567 0.2476; 0.4849 0.4883 0.0103; 0.5181 0.2588 0.7543; 0.2696 0.9847 0.2278; 0.2361 0.7472 0.9937; 0.2344 0.7627 0.5002; 0.2378 0.2591 0.0112", "Zr": "0.0106 0.7505 0.7502; 0.9800 0.4962 0.9939; 0.9911 0.2577 0.2419; 0.7593 0.9876 0.7503; 0.7682 0.9910 0.2607; 0.7457 0.7654 0.0139; 0.7574 0.4920 0.2564; 0.7312 0.2631 0.0040; 0.4963 0.9970 0.9888; 0.4839 0.0022 0.4898; 0.2575 0.9953 0.7527; 0.2711 0.4901 0.7588; 0.2603 0.4867 0.2515; 0.2463 0.2670 0.5134", "Sc": "0.7702 0.4822 0.7282; 0.5123 0.2541 0.2521", "O": "0.8589 0.8612 0.8780; 0.8807 0.8514 0.6291; 0.8673 0.8519 0.3824; 0.8854 0.8568 0.1349; 0.8995 0.6054 0.8336; 0.8339 0.5887 0.5635; 0.9313 0.5878 0.3198; 0.8151 0.5963 0.0816; 0.8659 0.3511 0.8700; 0.8931 0.3543 0.6176; 0.8595 0.3560 0.3731; 0.8793 0.3687 0.1207; 0.9197 0.0971 0.8120; 0.8161 0.0847 0.5765; 0.9290 0.0975 0.3462; 0.8406 0.1224 0.1083; 0.6114 0.8535 0.8715; 0.6262 0.8901 0.6221; 0.6134 0.8806 0.3756; 0.6422 0.8983 0.1251; 0.6160 0.6392 0.6439; 0.6641 0.6418 0.3549; 0.5746 0.6552 0.0790; 0.6138 0.3956 0.8765; 0.6443 0.3700 0.6284; 0.6215 0.3757 0.3703; 0.6305 0.3939 0.1255; 0.6664 0.1370 0.8479; 0.5675 0.1501 0.5868; 0.6579 0.1314 0.3457; 0.5760 0.1524 0.0838; 0.3566 0.8561 0.8677; 0.3820 0.8696 0.6143; 0.3632 0.8535 0.3643; 0.3925 0.8578 0.1171; 0.4324 0.5971 0.8430; 0.3377 0.6234 0.6042; 0.4216 0.5969 0.3102; 0.3150 0.5850 0.0746; 0.3666 0.3523 0.8834; 0.3850 0.3573 0.6363; 0.3574 0.3654 0.3814; 0.3790 0.3516 0.1307; 0.4263 0.0911 0.8193; 0.3167 0.0980 0.5818; 0.3899 0.1086 0.3340; 0.3327 0.0869 0.0618; 0.1164 0.8757 0.8664; 0.1322 0.8910 0.6218; 0.1167 0.9034 0.3701; 0.1452 0.8695 0.1234; 0.1646 0.6380 0.8359; 0.0756 0.6540 0.5779; 0.1731 0.6467 0.3402; 0.0664 0.6509 0.0804; 0.1165 0.3845 0.8754; 0.1405 0.4000 0.6250; 0.1117 0.3587 0.3733; 0.1239 0.3867 0.1221; 0.1618 0.1408 0.8595; 0.0763 0.1534 0.5820; 0.1234 0.1331 0.1575"}}, "notes_on_the_results": {"doubts": ["In every method the polar cell lies 34 to 41% of the way from the pure phase to the tetragonal phase, so its piezoelectric constants can be far from an undistorted one's.", "The methods disagree widely on the polar phase's e33, in C/m²: from -0.1 to 0.63.", "In r²SCAN+rVV10, r²SCAN, PBEsol and HSE06 the tetragonal cell has distorted with the cell's own period, and only 71 to 76% of the Hf and Zr that could have eight bonds keep them. That can halve its permittivity."]}, "run_times": ["one phase's search with PET-MAD, and its r²SCAN+rVV10 relaxations in our DFT code, 6 runs (94 atoms): 663 to 5,025 s each on 8 vCPUs (AMD EPYC, Intel Xeon).", "r²SCAN+rVV10 relaxations and responses to fields and strains, for 3 phases, in our DFT code (94 atoms): 4,296 s on 16 vCPUs (Intel Xeon 6975P-C).", "the phases relaxed again in r²SCAN, in our DFT code, with steps from PET-MAD (94 atoms): 297 s on 8 vCPUs (Intel Xeon).", "r²SCAN relaxations and responses to fields and strains, for 3 phases, in our DFT code (94 atoms): 3,077 s on 16 vCPUs (AMD EPYC 9755).", "the phases relaxed again in PBEsol, in our DFT code, with steps from PET-MAD (94 atoms): 144 s on 8 vCPUs (Intel Xeon).", "PBEsol relaxations and responses to fields and strains, for 3 phases, in our DFT code (94 atoms): 1,983 s on 16 vCPUs (Intel Xeon 6975P-C).", "the phases relaxed again in LDA, in our DFT code, with steps from PET-MAD (94 atoms): 204 s on 8 vCPUs (Intel Xeon).", "LDA relaxations and responses to fields and strains, for 3 phases, in our DFT code (94 atoms): 2,503 s on 16 vCPUs (AMD EPYC 9755).", "HSE06 relaxations and responses to fields and strains, for 3 phases, in our DFT code (94 atoms): 486 s on one H100."]}